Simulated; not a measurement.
{"formula": "Ag2SO3", "space_group": "P2_1/c", "property": "Seebeck coefficient against doping and temperature", "of": {"carriers": "holes"}, "method": {"name": "Boltzmann equation at a constant relaxation time, on HSE06's bands with spin–orbit coupling, as our own script fitted them to its levels and r²SCAN's", "program": "The DFT code and BoltzTraP2 26.3.1", "known_error": "In our only tests with gaps over 1 eV in r²SCAN, on three oxides and TiCoSb, whose gaps reach 2.2 eV, it fell short of all 14 measured coefficients, typically by a third. Our checks add no k-points between the lines that a note describes, so a value can occasionally be off by several times what they show, above all where many bands cross near an edge, as in a supercell."}, "notes": ["Each mass is that of one parabolic band with as many holes and the same conductivity or Seebeck coefficient.", "The values without an axis are for grains of all orientations side by side. In so low a symmetry the axes are the conductivity's principal ones, which are found anew at each doping and temperature.", "While one sign of carrier conducts, the coefficient depends on how the relaxation time changes with energy, and not on its length. The second set of values has scattering in proportion to the density of states, which in doped crystals missed measurements by more, nearly always falling short, and sometimes had the wrong sign.", "The highest power factor is sought among the dopings of 10¹⁷ to 10²¹ per cm³ that give the coefficient the carriers' own sign, and leave the Fermi level within 0.5 eV of the gap.", "Doping only moves the Fermi level in the static crystal's bands, which is crude at 10²¹ per cm³. Phonon drag and polarons are left out, and whether the crystal can be so doped or so heated isn't calculated.", "The remaining notes are on the crystal's structure and ground state.", "r²SCAN puts Cu's and Ag's filled d levels too high, so such a compound's gap is typically 0.8 to 1.5 eV too narrow, and can close."], "values": {"net_doping_per_cm3": [1e+18, 1e+19, 1e+20, 1e+21], "seebeck_coefficient_microvolt_per_K": {"300 K": [622, 425, 232, 72], "600 K": [706, 508, 311, 131], "900 K": [754, 556, 358, 169]}, "seebeck_coefficient_with_scattering_by_density_of_states_microvolt_per_K": {"300 K": [578, 380, 193, 41], "600 K": [659, 461, 264, 80], "900 K": [704, 506, 308, 118]}, "seebeck_coefficient_by_axis_microvolt_per_K": {"best conducting": {"300 K": [618, 420, 226, 59], "600 K": [691, 492, 295, 110], "900 K": [735, 536, 339, 193]}, "second": {"300 K": [631, 433, 240, 85], "600 K": [725, 527, 331, 153], "900 K": [777, 579, 382, 149]}, "third": {"300 K": [620, 422, 232, 82], "600 K": [711, 513, 316, 132], "900 K": [752, 553, 356, 161]}}, "conductivity_over_relaxation_time_1e18_per_ohm_m_s": {"300 K": [0.016, 0.16, 1.6, 13], "600 K": [0.014, 0.14, 1.3, 12], "900 K": [0.012, 0.12, 1.1, 10]}, "conductivity_over_relaxation_time_by_axis_1e18_per_ohm_m_s": {"best conducting": {"300 K": [0.025, 0.25, 2.4, 19], "600 K": [0.02, 0.2, 1.9, 15], "900 K": [0.015, 0.15, 1.5, 13]}, "second": {"300 K": [0.015, 0.15, 1.5, 14], "600 K": [0.014, 0.14, 1.4, 14], "900 K": [0.013, 0.13, 1.3, 12]}, "third": {"300 K": [0.0079, 0.078, 0.76, 6.9], "600 K": [0.0069, 0.069, 0.68, 6.2], "900 K": [0.0059, 0.058, 0.58, 5.2]}}, "fermi_level_below_the_valence_band_top_eV": {"300 K": [-0.12, -0.06, 0.0, 0.12], "600 K": [-0.3, -0.18, -0.06, 0.1], "900 K": [-0.51, -0.33, -0.15, 0.06]}, "conductivity_mass_in_electron_masses": {"300 K": [1.8, 1.8, 1.8, 2.1], "600 K": [2.1, 2.1, 2.1, 2.4], "900 K": [2.4, 2.4, 2.5, 2.8]}, "seebeck_mass_in_electron_masses": {"300 K": [2.7, 2.7, 2.7, 2.5], "600 K": [2.6, 2.6, 2.6, 2.5], "900 K": [2.5, 2.5, 2.5, 2.4]}, "highest_power_factor_over_relaxation_time_1e10_W_per_m_K2_s": {"300 K": 9.7, "600 K": 21, "900 K": 29}, "doping_at_that_power_factor_per_cm3": {"300 K": 3e+20, "600 K": 6e+20, "900 K": 1e+21}, "seebeck_coefficient_at_that_power_factor_microvolt_per_K": {"300 K": 157, "600 K": 163, "900 K": 172}, "gap_of_these_bands_eV": 3.49}, "structure": {"cell": {"a": 4.603, "b": 8.01, "c": 10.276, "beta": 111.88}, "sites": [["Ag", "4e", 0.069, 0.0217, 0.2027], ["Ag", "4e", 0.3652, 0.1129, 0.5641], ["S", "4e", 0.313, 0.7076, 0.6201], ["O", "4e", 0.1644, 0.6238, 0.1281], ["O", "4e", 0.3086, 0.6944, 0.4721], ["O", "4e", 0.3462, 0.2196, 0.784]], "relaxed_in": "r²SCAN", "starting_structure": "a measured one from the Crystallography Open Database"}, "ground_state": {"method": "r²SCAN", "program": "dft", "energy_above_hull_meV_per_atom": 97, "magnetic_order": "none"}, "notes_on_the_results": {"notes": ["The bands are r²SCAN's, corrected by a fit to HSE06's own levels at 37 k-points. Near the edges the fit misses a point that is left out of it by about 3 meV, on average.", "The bands have a gap of 3.49 eV, against a gap of 2.53 eV in r²SCAN with spin–orbit coupling.", "Within 0.3 eV of their top, the valence bands have maxima at a point near k = (0.2, 0, −0.16) (2 valleys) and at the zone-boundary point k = (0, 0, 0.5) (one valley, 0.22 eV lower). Here k is in the reciprocal axes of the conventional cell. Valleys with a barrier of under 15 meV between them count as one. Where two bands cross, the interpolation can make the crossing look like a valley.", "The sums count the calculated bands' states within 1.2 eV of the band edges, with BoltzTraP2's limit on the Fermi function's argument (fd._FD_XMAX) set to 60. For the second set, our script finds the mean squared velocity at each energy in bins of 0.005 meV, on up to eight randomly shifted k-meshes.", "BoltzTraP2 interpolated the bands from 572 k-points that symmetry leaves distinct, and misses further points near the edges by about 1 meV. The crystal's lattice planes lie up to 9.5 Å apart, so each k-point near a band edge was put on a line of 12 across the zone, at right angles to those planes. As a check, the sums were repeated with lines of half as many, and with a Fourier series that is smoother from one line to the next, each time with other random shifts. That changes the given tables of Seebeck coefficients and conductivities by 2% or less, with a coefficient's size taken as at least 86 μV/K and at most 500."]}, "run_times": {"this_property": ["r²SCAN+SOC single point with band energies, 7 runs (24 atoms, 36 k-points): from 18 s (bands at 2 k-points) to 68 s (bands at 64 k-points) on 16 vCPUs (AMD EPYC), summing to 5.4 min.", "Gaussian-process model of a hybrid's correction to the bands, 3 runs: 2 s each on 4 vCPUs (AMD EPYC), summing to 6 s.", "HSE06+SOC single point with band energies, 5 runs (24 atoms, 12 k-points, bands at 6 k-points, light settings): 60 s to 1.7 min each on 32 vCPUs (AMD EPYC), summing to 7.5 min.", "r²SCAN+SOC single point with band energies, 6 runs (24 atoms, 36 k-points, bands at 56 k-points): 67 s to 2.4 min each on 16 vCPUs (Intel Xeon), summing to 9.4 min.", "BoltzTraP2, band interpolation and Boltzmann transport, 3 runs (24 atoms, 11 bands): from 9 s (335 irreducible k-points) to 19 s (572 irreducible k-points) on 4 vCPUs (AMD EPYC), summing to 41 s.", "BoltzTraP2, band interpolation and search for valleys (24 atoms, 11 bands, 242 irreducible k-points): 4 s on 4 vCPUs (AMD EPYC).", "Together these used 8.0 vCPU-hours."]}}